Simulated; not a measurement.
{"reaction": "SeCl(NCO) → SeCl + NCO", "what": "Loss of NCO from chloro(isocyanato)selenium as a radical, in the gas", "ligands": {"NCO": "isocyanato"}, "about": "Each species is calculated as one uncharged molecule in vacuum, in its lowest form found, whatever its form in a real solid, liquid or vapour. Molecules are chosen to fill series, and some have never been made.", "series": ["Loss of NCO from MCl(NCO) as a radical, in the gas", "Loss of X from SeClX as a radical, in the gas", "Loss of NCO from Se(NCO)Z as a radical, in the gas"], "method": {"program": "The DFT code, in Gaussian basis sets, with all electrons and scalar relativity (X2C).", "structures": "Shapes, conformers and spins were searched with the learned potential OrbMol-v2. The lowest few of each spin were then relaxed in PBE0-D3(BJ), which also gave the harmonic vibrations. That used x2c-TZVPPall on C and H, and the energies' basis on other atoms.", "energies": "Single points on those structures, each with a search for lower electronic states, in x2c-TZVPPall (quadruple zeta from K on) with added diffuse functions, and with no counterpoise correction. Open shells are unrestricted, and so is a singlet where that lowers it. Each species has the spin that is lowest in ωB97M-V, which is the main method. ωB97M(2) is a double hybrid.", "CCSD(T)": "On restricted Hartree–Fock orbitals, in x2c-TZVPPall, plus MP2's change on going to x2c-QZVPPall with added diffuse functions. Hf to Hg instead have cc-pwCVTZ-PP and cc-pwCVQZ-PP, with core potentials. The valence is correlated, with any shells just under it, and the rest is frozen. It isn't extrapolated to a complete basis.", "thermal_terms": "An ideal gas at 1 bar, of rigid rotors with PBE0-D3(BJ)'s unscaled harmonic vibrations. The entropy of modes under about 100 cm⁻¹ is damped by Grimme's formula. Only one conformer counts, so entropies and free energies of floppy molecules are rough. All the methods share these terms, and the spin–orbit shift.", "charges_and_bond_orders": "Intrinsic charges and spin populations come from the DFT code's own form of intrinsic atomic orbitals, and bond orders are Wiberg–Mayer indices in similar orbitals.", "spin_orbit_coupling": "Only degenerate radicals' first-order lowering is counted, from their PBE0 orbitals, or for a free atom from the DFT code's built-in PBE atom."}, "check_against_measurements": "This reaction counts as unchecked, as the check had too few cases like it. On 36 measured main-group bond enthalpies (nearly all to H, halogens or alkyls, and none of them to Ga or In), ωB97M-V is off by a mean of 10 kJ/mol (3.1%), and passes the marks that were set beforehand.", "check_of_the_search": "Of 139 random reactions that were searched again, with 2.5 times the effort and other random starts, 0 of 263 species and 2 of 32 saddles came out over 4 kJ/mol lower. The largest fall in a barrier was 41 kJ/mol (13%). The reaction enthalpies moved by a mean of 0.1 kJ/mol (0.04%). That leaves out 1 whose repeat hadn't ended.", "products_less_reactants": {"enthalpy_at_298_K_kJ_per_mol": {"ωB97M-V": 237.8, "PBE0-D3(BJ)": 244.8, "r²SCAN-D4": 235.7, "ωB97M(2)": 248.1, "CCSD(T)": 238.1}, "agreement": "The 5 values agree on its sign. They span 12 kJ/mol, or 5% of ωB97M-V's.", "its_parts_kJ_per_mol": {"ωB97M-V electronic energy": 255.3, "spin–orbit shift": -11.0, "PBE0-D3(BJ) zero-point energy": -8.2, "heating to 298 K": 1.7}, "PBE0-D3(BJ)_entropy_at_298_K_J_per_mol_K": 131, "ωB97M-V_Gibbs_energy_at_1_bar_kJ_per_mol": {"298 K": 199, "500 K": 171, "700 K": 143}, "D3(BJ)_dispersion's_part_of_PBE0's_value_kJ_per_mol": 7.0}, "the_broken_bond_in_PBE0-D3(BJ)": {"ligand": "NCO", "distances_Å": {"Se–N": 1.815}, "bond_order": 0.89, "relaxed_force_constant_N_per_m": 237, "ligand's_intrinsic_charge_e": -0.3, "ligand's_Bader_charge_e": -0.47, "electronic_energy_to_part_the_unrelaxed_fragments_kJ_per_mol": 265, "their_relaxation_afterwards_kJ_per_mol": {"the rest": -1, "the ligand": -2}}, "ceilings_on_the_rate": {"method": "A rough ceiling, as no path was searched: the equilibrium constant, times the rate at which the two products would rejoin if every collision of hard spheres 5 Å across did so, and at most kT/h. A barrier to rejoining, a change of spin or the need to line up makes the real rate lower, perhaps by powers of ten. It's the forward rate alone, in the high-pressure limit, so a small molecule at a reactor's pressure can be far slower, and a surface far faster. The rates aren't checked against measurements, and an error of 10 kJ/mol changes one 8-fold at 300 °C. The methods share their entropies, whose error can be tenfold too, and isn't in the spread.", "200 °C": {"log10_of_the_rate_per_s": {"ωB97M-V": -9.4, "PBE0-D3(BJ)": -10.2, "r²SCAN-D4": -9.2, "ωB97M(2)": -10.6, "CCSD(T)": -9.5}, "spread_across_methods_in_powers_of_ten": 1.4, "in_ωB97M-V": {"set_by": "the products' parting", "ΔH_kJ_per_mol": 237, "log10_of_the_prefactor_of_exp(−ΔH/RT)_per_s": 16.8}}, "300 °C": {"log10_of_the_rate_per_s": {"ωB97M-V": -4.8, "PBE0-D3(BJ)": -5.5, "r²SCAN-D4": -4.6, "ωB97M(2)": -5.8, "CCSD(T)": -4.9}, "spread_across_methods_in_powers_of_ten": 1.1, "in_ωB97M-V": {"set_by": "the products' parting", "ΔH_kJ_per_mol": 237, "log10_of_the_prefactor_of_exp(−ΔH/RT)_per_s": 16.8}}, "400 °C": {"log10_of_the_rate_per_s": {"ωB97M-V": -1.6, "PBE0-D3(BJ)": -2.1, "r²SCAN-D4": -1.4, "ωB97M(2)": -2.4, "CCSD(T)": -1.6}, "spread_across_methods_in_powers_of_ten": 1.0, "in_ωB97M-V": {"set_by": "the products' parting", "ΔH_kJ_per_mol": 237, "log10_of_the_prefactor_of_exp(−ΔH/RT)_per_s": 16.7}}}, "species": [{"species": "SeCl(NCO)", "name": "chloro(isocyanato)selenium", "formula": "CClNOSe", "spin": "singlet", "starts_relaxed": {"by the learned potential": 24, "by DFT, until clearly higher": 4}, "in_PBE0-D3(BJ)": {"bonds_to_the_centre": [{"ligand": "Cl", "count": 1, "distances_Å": {"Se–Cl": 2.158}, "bond_order": 0.94, "relaxed_force_constant_N_per_m": 242, "ligand's_intrinsic_charge_e": -0.21}, {"ligand": "NCO", "count": 1, "distances_Å": {"Se–N": 1.815}, "bond_order": 0.89, "relaxed_force_constant_N_per_m": 237, "ligand's_intrinsic_charge_e": -0.3}], "angles_degrees": {"Cl–Se–N": [103]}, "centre's_charge_e": {"intrinsic": 0.52, "Bader": 0.81}, "dipole_moment_D": 1.65, "highest_filled_level_eV": -6.94, "orbital_gap_eV": 4.27, "zero_point_energy_kJ_per_mol": 37.6, "entropy_at_298_K_J_per_mol_K": 346, "strongest_harmonic_infrared_bands_[cm⁻¹,km/mol]": [[415, 36], [519, 26], [688, 28], [1411, 23], [2338, 1190]], "atoms_Å": "Se 0.000 0.000 0.000; Cl 0.631 -1.309 1.595; O -2.835 -2.591 -0.053; C -2.069 -1.785 -0.381; N -1.286 -0.976 -0.830"}}, {"species": "SeCl", "name": "selenium monochloride", "formula": "ClSe", "spin": "doublet", "⟨S²⟩_in_ωB97M-V": 0.753, "starts_relaxed": {"by the learned potential": 8, "by DFT, until clearly higher": 1}, "in_PBE0-D3(BJ)": {"bonds_to_the_centre": [{"ligand": "Cl", "count": 1, "distances_Å": {"Se–Cl": 2.117}, "bond_order": 1.16, "relaxed_force_constant_N_per_m": 298, "ligand's_intrinsic_charge_e": -0.13}], "centre's_charge_e": {"intrinsic": 0.13, "Bader": 0.3}, "centre's_intrinsic_spin_population": 0.89, "dipole_moment_D": 0.67, "highest_filled_level_eV": -6.81, "orbital_gap_eV": 2.36, "zero_point_energy_kJ_per_mol": 2.7, "entropy_at_298_K_J_per_mol_K": 245, "strongest_harmonic_infrared_bands_[cm⁻¹,km/mol]": [[455, 21]], "atoms_Å": "Se 0.000 0.000 0.000; Cl -0.009 -1.930 0.871"}}, {"species": "NCO", "name": "the neutral radical of the isocyanato ligand", "formula": "CNO", "smiles": "[N]=C=O", "spin": "doublet", "⟨S²⟩_in_ωB97M-V": 0.764}], "run_times": ["search over shapes, conformers and spins, with the learned potential OrbMol-v2, 3 runs (2 to 5 atoms): 10 to 29 s each on 4 vCPUs (AMD EPYC).", "PBE0-D3(BJ) relaxations and vibrations, in the DFT code, 3 runs (2 to 5 atoms): 38 to 154 s each on 4 vCPUs (AMD EPYC, Intel Xeon).", "single points in four functionals, with PBE0's charges and bond orders, in the DFT code, 3 runs (2 to 5 atoms): 20 to 62 s each on 4 vCPUs (AMD EPYC).", "CCSD(T) in a triple-zeta basis, and MP2 in a quadruple-zeta one, in the DFT code (5 atoms): 25 s on 8 vCPUs (AMD EPYC).", "CCSD(T) in a triple-zeta basis, and MP2 in a quadruple-zeta one, in the DFT code, 2 runs (2 to 3 atoms): 16 to 20 s each on 4 vCPUs (AMD EPYC).", "PBE0-D3(BJ) single points of the two unrelaxed fragments, in the DFT code (2 atoms): 9 s on 4 vCPUs (AMD EPYC)."]}